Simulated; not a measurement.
{"formula": "Rb3Co2Cl8", "space_group": "R-3m", "property": "magnetic ground state among collinear orders", "method": {"name": "r²SCAN+U+rVV10 (U = 2.3 eV on Co)", "program": "dft", "known_error": "On oxides and halides with a U in our tests, it told rightly whether a magnet has a net moment or is an antiferromagnet in 158 of 184, missed measured ordered moments by 0.3 μB on average, and gave an order to 10 of 11 that really have none. Its competing phases and elements may have used any of our builds. Put on one zero, their energies agreed within 0.13 meV per atom in nine of ten, but about one magnetic run in fifty ended in another state."}, "notes": ["The moments are spins alone, and a site's is that within a sphere whose radius is about 0.4 of its atom's shortest bond.", "A label such as Cl1 counts that element's sites, in the structure's order."], "caution": "Some of these results are doubtful; see the notes after them.", "structure": {"cell": {"a": 7.008, "c": 26.606}, "sites": [["Rb", "3a", 0, 0, 0], ["Rb", "6c", 0, 0, 0.2062], ["Co", "6c", 0, 0, 0.4082], ["Cl", "6c", 0, 0, 0.3249], ["Cl", "18h", 0.1627, 0.8373, 0.1043]], "relaxed_in": "r²SCAN+U+rVV10 (U = 2.3 eV on Co)", "starting_structure": "a calculated one from the Alexandria database"}, "values": {"magnetic_order": "antiferromagnetic", "kind_of_order_is_decided_in_this_method": false, "net_moment_μB_per_formula_unit": 0.0, "site_moments_μB": {"Co": [2.71, -2.71], "Cl1": [0.1, -0.1], "Cl2": [0.1, -0.1]}, "list_of_orders": [{"order": "spins opposed in none of the Co–Co pairs at 4.90 Å, none at 5.66 Å and all at 5.71 Å", "energy_meV_per_magnetic_atom": -2.6}, {"order": "the ground state's order (spins opposed in none of the Co–Co pairs at 4.90 Å, half at 5.66 Å and all at 5.71 Å)", "energy_meV_per_magnetic_atom": -2.5}, {"order": "spins opposed in none of the Co–Co pairs at 4.90 Å, half at 5.66 Å and none at 5.71 Å", "energy_meV_per_magnetic_atom": -2.4}, {"order": "spins opposed in none of the Co–Co pairs at 4.90 Å, all at 5.66 Å and none at 5.71 Å", "energy_meV_per_magnetic_atom": -1.2}, {"order": "parallel spins", "energy_meV_per_magnetic_atom": 0}, {"order": "spins opposed in all of the Co–Co pairs at 4.90 Å, none at 5.66 Å and all at 5.71 Å", "energy_meV_per_magnetic_atom": 6.5}]}, "ground_state": {"method": "r²SCAN+U+rVV10", "program": "dft", "energy_above_hull_meV_per_atom": 46}, "notes_on_the_results": {"notes": ["By their coarse meshes of k-points, the list's energies can be several meV off.", "The magnetic order is undecided, since the lowest states are too close to rank with confidence. One of them has a net moment of 7.0 μB per formula unit, and the values are for another. Spins are parallel out to 4.89 Å, and opposed in 2/3 of the Co–Co pairs at 5.68 Å and in 2/3 at 7.01 Å. The spins form alternating (110) layers, 3.5 Å apart.", "This is the lowest state found from 13 collinear starts. The list's distances and energies, per Co, are from rougher runs with fewer k-points, on the structure relaxed from parallel spins. With the two compared states relaxed and with the full k-points, this state lies 2.9 meV per Co below parallel spins. The order that is lowest in the list has no final run to set against this one, so the pattern of the opposed spins is in doubt. The list leaves out further states, from +2.0 up.", "In its magnetic order, a distortion strains the crystal by up to 0.7% and shifts atoms by up to 0.04 Å, which is averaged out in the structure that is given.", "The electrons with a U may settle in several states, and this is the lowest that a search found in this cell. A run that starts from free atoms' orbitals, with high parallel spins, ends instead in another metallic state. That lies 6 meV per atom above the lowest state that a search of the orbitals finds, with both on a starting guess that a learned potential had relaxed and DFT hadn't.", "The crystal comes out as a metal with its U, which suits insulators: a U favours moments, and an order of charges or orbitals that would open a gap can be missed."]}}